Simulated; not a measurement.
{"formula": "SrZnOSe", "space_group": "Pnma", "property": "relaxed structure and formation energy", "method": {"name": "r²SCAN", "program": "dft", "known_error": "On compounds other than oxides and halides in our tests, it missed measured formation enthalpies by 0.06 eV per atom and volumes by 1.6% on average. Its competing phases and elements may have used any of our builds. Put on one zero, their energies agreed within 0.13 meV per atom in nine of ten, but about one magnetic run in fifty ended in another state."}, "notes": ["A learned potential took the relaxation's first steps, and DFT finished it. No distortion of lower symmetry was looked for, except any that an order of spins or orbitals brings, so the crystal may be unstable against one.", "The hull is built from a list of measured and predicted phases of these elements, in the same method. Most of those were relaxed by a learned potential and then loosely by DFT, which in a few left the potential's cell as it was.", "The gap in r²SCAN is typically 20 to 30% too narrow, by our tests."], "structure": {"cell": {"a": 6.13, "b": 4.053, "c": 13.537}, "sites": [["Sr", "4c", 0.2424, 0.25, 0.1017], ["Zn", "4c", 0.161, 0.25, 0.8108], ["O", "4c", 0.3392, 0.25, 0.6934], ["Se", "4c", 0.2423, 0.25, 0.413]], "relaxed_in": "r²SCAN", "before_relaxation": {"source": "a calculated one from the Open Quantum Materials Database", "space_group": "Pnma", "cell": {"a": 6.146, "b": 4.043, "c": 13.699}, "sites": [["Sr", "4c", 0.2403, 0.25, 0.101], ["Zn", "4c", 0.1652, 0.25, 0.8116], ["O", "4c", 0.3394, 0.25, 0.6925], ["Se", "4c", 0.2395, 0.25, 0.4144]]}}, "values": {"formation_energy_eV_per_atom": -1.985, "energy_above_hull_meV_per_atom": 21, "cohesive_energy_eV_per_atom": 4.14, "band_gap_eV": 2.62, "gap_is_direct": true, "least_direct_gap_eV": 2.62, "density_g_per_cm3": 4.9, "volume_Å3_per_atom": 21.02, "magnetic_order": "none", "dimensions_of_bonding": 3, "is_polar": false, "nearest_neighbours_Å": {"Zn–O": 1.93, "Sr–O": 2.43, "Zn–Se": 2.52}, "neighbours": {"Sr": "2 O at 2.43 Å (113° apart) and 4 Se (2 at 3.07 and 2 at 3.26 Å) [SrO₂Se₄ octahedron, angles 77 to 113°]", "Zn": "2 O at 1.93 and 1.97 Å (123° apart) and 2 Se at 2.52 Å [ZnO₂Se₂ tetrahedron, angles 105 to 123°]", "O": "2 Zn at 1.93 and 1.97 Å (126° apart) and 2 Sr at 2.43 Å", "Se": "2 Zn at 2.52 Å (107° apart) and 4 Sr (2 at 3.07 and 2 at 3.26 Å)"}, "shortest_distances_of_other_pairs_Å": {"Sr–Zn": 3.41, "Zn–Zn": 3.48}, "lowest_mixture_of_other_formulas": [{"formula": "ZnO", "space_group": "P6_3mc", "share_of_atoms": 0.5, "formation_energy_eV_per_atom": -1.636, "structure_is_from": "the Materials Project"}, {"formula": "SrSe", "space_group": "Fm-3m", "share_of_atoms": 0.5, "formation_energy_eV_per_atom": -2.376, "structure_is_from": "the Materials Project"}], "energy_above_that_mixture_meV_per_atom": 21}, "notes_on_the_results": {"notes": ["Through its 2 O and 4 Se, Sr shares edges with 6 Sr and 3 Zn, and corners with 2 Sr (Sr–Se–Sr 173°) and 6 Zn. Through its 2 O and 2 Se, Zn shares edges with 3 Sr, and corners with 6 Sr and 4 Zn (Zn–O/Se–Zn 107 to 126°).", "The formation energy is relative to fcc Sr (ferromagnetic in r²SCAN, unlike the real metal; the moments lower that metal by about 8 meV per Sr atom), hcp Zn, O₂ molecules and trigonal Se.", "Another structure of this formula, one from OQMD in space group P6_3mc, lies 21 meV per atom below the crystal. That structure has a formation energy of −2.006 eV per atom and 20.7 Å³ per atom, and is listed with 8 atoms in its primitive cell. On its own mesh of k-points, that structure's gap is 2.6 eV in r²SCAN.", "No moments survive from a start with parallel spins.", "The band gap is direct, at Γ."]}, "run_times": {"relaxation_and_ground_state": ["The learned potential PET-MAD, first guess at the structure, which DFT may not use (16 atoms): 14 s on 4 vCPUs (AMD EPYC).", "r²SCAN single point, 2 runs (16 atoms): 20 s (30 k-points, spin-polarised) and 27 s (112 k-points) on 4 vCPUs (AMD EPYC).", "r²SCAN relaxation (16 atoms, 30 k-points, 5 steps): 26 s on 4 vCPUs (AMD EPYC).", "r²SCAN single point with band energies (16 atoms, 30 k-points, bands at 56 k-points): 8 s on 16 vCPUs (AMD EPYC).", "r²SCAN single point with band energies (16 atoms, 30 k-points, bands at 4 k-points): 13 s on 4 vCPUs (AMD EPYC).", "Together these used 8.8 vCPU-minutes."]}}